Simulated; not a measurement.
{"material": "amorphous Al₀.₈Si₀.₂O₀.₃₆N₀.₈₃ on InAlAs₂", "family": "amorphous insulators on silicon, germanium and other cubic channels", "design": {"channel": "InAlAs2", "host": "Al", "guest": "Si", "share": 0.2, "nitrogen": 0.7}, "what": "one periodic stack of amorphous Al₀.₈Si₀.₂O₀.₃₆N₀.₈₃ and InAlAs₂(001), with two interfaces", "formula": "Al93In24As40N77O34Si17", "method": "A stack is periodic, with two abrupt interfaces on InAlAs₂(001), and has no native oxide, interlayer, hydrogen or fixed charge. Both of the channel's faces end in Al and In. The insulator has just enough extra anions to take the electrons of the faces' cut bonds. The channel is an unstrained, ordered cell of eight atoms, and not a random alloy. The insulator was melted and quenched between the faces by the learned potential PET-MAD, with every mass set to 25 u, under restraints that keep the channel whole, its back bonds free of anions, the anions apart and the film unpolarised. Then r²SCAN relaxed it for up to about eight steps at one k-point, with the channel's inner planes held, and lined up the two sides by the potentials at their atoms. The insulator's edges are medians over 6 cells of the glass alone, which PET-MAD quenched and r²SCAN relaxed. They are from PBE0 with 1/ε∞ of exact exchange, in one snapshot of PET-MAD's zero-point and 300 K vibrations. The channel's edges are HSE06's at r²SCAN's lattice, with the valence edge raised as spin–orbit coupling raises r²SCAN's. The code is our DFT code, but for the channel's lattice and spin–orbit shift and the glass's ε∞, which are VASP's.", "check_against_measurements": {"summary": "This method failed its check, against internal photoemission from one group on 12 channels and photoemission from seven groups on silicon. Between channels, a change in the insulator's conduction edge over the channel's valence edge was 0.68 eV off (root mean square), where 0.5 was allowed and predicting no change gives 0.70. A change of insulator was 0.69 eV off for electrons, against 0.64, and 0.87 for holes, against 0.92. Without silica, both were about twice as far off as predicting no change. Against internal photoemission, the conduction edges of insulators other than silica lay 0.5 eV too low on silicon, on average, and 0.5 eV too high on germanium. Barriers for holes were 0.7 eV too high on average, and Al₂O₃'s and HfO₂'s on silicon 0.9 to 2.3 eV too high. Nine of the alloy channels weren't compared, SiGe among them. The channel's gap, which the barrier for electrons subtracts, is unchecked, as are the density, the permittivity and the bonds.", "properties": {}}, "caveats": ["The potential feels no long-range field, and it sets where the ions near the interface end up, and so the interface's dipole. Melting eight pairs again in r²SCAN moved their mean barriers by up to 0.7 eV, and the standard errors leave that out.", "A stack has a gap if r²SCAN gives it over 0.3 eV at its one k-point. The others are averaged in, and the mean is unsound if they are the majority.", "By our own rule, a cell is partly crystallised if its cations' strongest Bragg peak is over half a perfect crystal's. Glassy ones have 0.15 to 0.4 of it, and some lie between.", "The hybrid's gaps of these glasses can miss those of real films by about 2 eV either way. Silica's is 9.9 eV against a measured 8.9 (Afanas'ev and Stesmans, 2000)."], "this_stack": {"electron_barrier_ev": 1.306, "hole_barrier_ev": 1.894, "r2scan_gap_at_one_k_point_ev": 1.854}, "mean_of_all_stacks": {"electron_barrier_ev": 1.475, "hole_barrier_ev": 1.726, "percent_with_a_gap": 90.0}, "partly_crystallised": false, "strongest_bragg_peak_of_the_cations": 0.137, "mean_atom_of_the_channel_faces": {"bonds_to_insulator_anions": 1.938, "bonds_to_insulator_cations": 0.5, "bonds_along_the_face": 0.0, "share_with_under_four_bonds": 0.188}, "largest_force_left_ev_angstrom": 0.123, "quench_ps": 13.8, "structure_from_learned_potential": {"lattice_angstrom": [[11.771, 0.0, 0.0], [0.0, 11.771, 0.0], [0.0, 0.0, 33.547]], "sites_fractional": [["Al", 0.0561, 0.0572, 0.4391], ["In", 0.2974, 0.2498, 0.4343], ["Al", 0.0294, 0.4885, 0.44], ["In", 0.2123, 0.7287, 0.4367], ["Al", 0.4958, 0.0206, 0.4563], ["In", 0.7239, 0.2103, 0.4356], ["Al", 0.4827, 0.551, 0.44], ["In", 0.7313, 0.7092, 0.44], ["As", 0.1381, 0.3702, 0.3931], ["As", 0.4102, 0.1083, 0.3933], ["As", 0.1076, 0.885, 0.3975], ["As", 0.3761, 0.6465, 0.3897], ["As", 0.6038, 0.3795, 0.4013], ["As", 0.8969, 0.1336, 0.3926], ["As", 0.6128, 0.8723, 0.4032], ["As", 0.8917, 0.6093, 0.3981], ["Al", 0.0059, 0.2573, 0.3497], ["In", 0.2527, 0.9984, 0.3518], ["Al", 0.9956, 0.7493, 0.3527], ["In", 0.2556, 0.5043, 0.3489], ["Al", 0.5073, 0.2534, 0.3517], ["In", 0.7494, 0.9953, 0.3544], ["Al", 0.5078, 0.7621, 0.3515], ["In", 0.7457, 0.492, 0.3533], ["As", 0.1142, 0.125, 0.307], ["As", 0.3858, 0.375, 0.307], ["As", 0.1142, 0.625, 0.307], ["As", 0.3858, 0.875, 0.307], ["As", 0.6142, 0.125, 0.307], ["As", 0.8858, 0.375, 0.307], ["As", 0.6142, 0.625, 0.307], ["As", 0.8858, 0.875, 0.307], ["Al", 0.0, 0.0, 0.2632], ["In", 0.25, 0.25, 0.2632], ["Al", 0.0, 0.5, 0.2632], ["In", 0.25, 0.75, 0.2632], ["Al", 0.5, 0.0, 0.2632], ["In", 0.75, 0.25, 0.2632], ["Al", 0.5, 0.5, 0.2632], ["In", 0.75, 0.75, 0.2632], ["As", 0.1142, 0.375, 0.2193], ["As", 0.3858, 0.125, 0.2193], ["As", 0.1142, 0.875, 0.2193], ["As", 0.3858, 0.625, 0.2193], ["As", 0.6142, 0.375, 0.2193], ["As", 0.8858, 0.125, 0.2193], ["As", 0.6142, 0.875, 0.2193], ["As", 0.8858, 0.625, 0.2193], ["Al", 0.0, 0.25, 0.1754], ["In", 0.25, 0.0, 0.1754], ["Al", 0.0, 0.75, 0.1754], ["In", 0.25, 0.5, 0.1754], ["Al", 0.5, 0.25, 0.1754], ["In", 0.75, 0.0, 0.1754], ["Al", 0.5, 0.75, 0.1754], ["In", 0.75, 0.5, 0.1754], ["As", 0.1142, 0.125, 0.1316], ["As", 0.3858, 0.375, 0.1316], ["As", 0.1142, 0.625, 0.1316], ["As", 0.3858, 0.875, 0.1316], ["As", 0.6142, 0.125, 0.1316], ["As", 0.8858, 0.375, 0.1316], ["As", 0.6142, 0.625, 0.1316], ["As", 0.8858, 0.875, 0.1316], ["Al", 0.9972, 0.0037, 0.0882], ["In", 0.2522, 0.25, 0.085], ["Al", 0.0009, 0.497, 0.0883], ["In", 0.2495, 0.7503, 0.0888], ["Al", 0.5026, 0.9981, 0.0883], ["In", 0.7454, 0.2529, 0.0859], ["Al", 0.5042, 0.4933, 0.085], ["In", 0.7468, 0.7484, 0.0871], ["As", 0.1085, 0.3763, 0.0411], ["As", 0.394, 0.1174, 0.0431], ["As", 0.1125, 0.877, 0.0465], ["As", 0.3841, 0.6258, 0.0422], ["As", 0.6068, 0.3608, 0.036], ["As", 0.8852, 0.1275, 0.0443], ["As", 0.6187, 0.8802, 0.0416], ["As", 0.8734, 0.6083, 0.0463], ["Al", 0.9822, 0.2545, 0.9947], ["In", 0.2537, 0.992, 0.0023], ["Al", 0.9774, 0.7531, 0.0105], ["In", 0.236, 0.51, 0.9992], ["Al", 0.5253, 0.1948, 0.9894], ["In", 0.7564, 0.0101, 0.996], ["Al", 0.4606, 0.7918, 0.0073], ["In", 0.7683, 0.4666, 0.9964], ["O", 0.167, 0.0028, 0.6706], ["Si", 0.6641, 0.6598, 0.611], ["Al", 0.7469, 0.2369, 0.8509], ["Al", 0.5937, 0.0479, 0.8235], ["Al", 0.8147, 0.5141, 0.5667], ["O", 0.7392, 0.9509, 0.7018], ["N", 0.4677, 0.6325, 0.5433], ["O", 0.0564, 0.6752, 0.9753], ["Si", 0.8543, 0.0492, 0.5862], ["N", 0.7838, 0.7826, 0.4969], ["Al", 0.4803, 0.2443, 0.8539], ["N", 0.5717, 0.537, 0.617], ["N", 0.4342, 0.8842, 0.887], ["Si", 0.26, 0.602, 0.9086], ["Si", 0.3494, 0.3431, 0.7865], ["Al", 0.6251, 0.901, 0.5898], ["Al", 0.3515, 0.1543, 0.9287], ["Al", 0.9519, 0.7786, 0.8618], ["O", 0.8782, 0.8449, 0.99], ["O", 0.8256, 0.228, 0.4902], ["O", 0.9952, 0.3755, 0.4746], ["Al", 0.4566, 0.4859, 0.745], ["Al", 0.0316, 0.8503, 0.5691], ["Al", 0.09, 0.1344, 0.5716], ["O", 0.055, 0.105, 0.8958], ["N", 0.3403, 0.8228, 0.6551], ["Al", 0.6216, 0.4265, 0.8965], ["N", 0.6148, 0.1101, 0.4746], ["O", 0.097, 0.5876, 0.9018], ["Al", 0.8498, 0.823, 0.6282], ["Al", 0.2377, 0.3176, 0.6198], ["N", 0.7746, 0.5652, 0.7889], ["Si", 0.2523, 0.519, 0.5887], ["N", 0.2379, 0.2531, 0.9161], ["N", 0.753, 0.7139, 0.6491], ["Al", 0.6361, 0.7279, 0.519], ["N", 0.8352, 0.0162, 0.9322], ["Al", 0.6799, 0.2813, 0.7778], ["N", 0.7328, 0.3262, 0.6745], ["Al", 0.2756, 0.7897, 0.6061], ["N", 0.7677, 0.9509, 0.6125], ["Al", 0.1264, 0.4584, 0.7796], ["N", 0.9636, 0.6519, 0.7453], ["Al", 0.5301, 0.9972, 0.9087], ["Al", 0.6639, 0.4183, 0.636], ["Al", 0.7429, 0.6281, 0.8977], ["Al", 0.3647, 0.0147, 0.8579], ["Al", 0.5611, 0.1336, 0.6092], ["Al", 0.4465, 0.8302, 0.8294], ["O", 0.7697, 0.3494, 0.8196], ["O", 0.3005, 0.7983, 0.8176], ["O", 0.4854, 0.2173, 0.6798], ["Si", 0.8558, 0.2492, 0.6516], ["Al", 0.2414, 0.5191, 0.4914], ["N", 0.4001, 0.6266, 0.7203], ["O", 0.8516, 0.1274, 0.8476], ["O", 0.6296, 0.3915, 0.7427], ["N", 0.1203, 0.5894, 0.467], ["Al", 0.8556, 0.8565, 0.9391], ["Al", 0.4653, 0.6447, 0.5974], ["Al", 0.7099, 0.2574, 0.5728], ["N", 0.8743, 0.1387, 0.6836], ["N", 0.0813, 0.7607, 0.8306], ["N", 0.5949, 0.3007, 0.6094], ["N", 0.6126, 0.5604, 0.8637], ["Al", 0.4735, 0.7651, 0.7374], ["N", 0.6025, 0.0834, 0.9587], ["N", 0.8212, 0.0318, 0.5365], ["N", 0.3308, 0.8523, 0.74], ["Al", 0.26, 0.8969, 0.6929], ["N", 0.1551, 0.4494, 0.6164], ["Si", 0.8289, 0.37, 0.924], ["Al", 0.503, 0.4008, 0.5832], ["Al", 0.6589, 0.6296, 0.8173], ["N", 0.4024, 0.987, 0.5009], ["Al", 0.628, 0.2113, 0.6901], ["Si", 0.0886, 0.709, 0.9301], ["Al", 0.6666, 0.0308, 0.5205], ["Si", 0.7595, 0.4021, 0.7187], ["O", 0.2137, 0.0959, 0.5484], ["O", 0.6431, 0.104, 0.6537], ["N", 0.6122, 0.2045, 0.8229], ["N", 0.8526, 0.3317, 0.7493], ["O", 0.3758, 0.2396, 0.8167], ["O", 0.4254, 0.2616, 0.9584], ["Al", 0.1524, 0.1567, 0.6724], ["Al", 0.7116, 0.1109, 0.9187], ["Al", 0.287, 0.098, 0.5041], ["N", 0.1274, 0.8178, 0.611], ["Al", 0.3064, 0.8787, 0.9215], ["N", 0.7196, 0.6469, 0.5625], ["Al", 0.0576, 0.9477, 0.638], ["Al", 0.8403, 0.5857, 0.6605], ["Al", 0.985, 0.5183, 0.8696], ["N", 0.5977, 0.6188, 0.4742], ["O", 0.6686, 0.1648, 0.7389], ["Al", 0.4841, 0.8674, 0.6461], ["Si", 0.3738, 0.2305, 0.706], ["N", 0.319, 0.6271, 0.6176], ["O", 0.3216, 0.7243, 0.4845], ["N", 0.4951, 0.9862, 0.6045], ["Si", 0.4437, 0.9219, 0.5441], ["N", 0.9534, 0.0177, 0.4762], ["Al", 0.3638, 0.3581, 0.5186], ["N", 0.1712, 0.7023, 0.6968], ["N", 0.4713, 0.3796, 0.8854], ["N", 0.6531, 0.0097, 0.8758], ["N", 0.1664, 0.1474, 0.4645], ["N", 0.091, 0.1999, 0.722], ["N", 0.2524, 0.0332, 0.9415], ["N", 0.8249, 0.1858, 0.6048], ["N", 0.3254, 0.1179, 0.7345], ["Al", 0.7583, 0.0409, 0.7443], ["N", 0.0072, 0.4971, 0.8144], ["N", 0.8751, 0.3385, 0.9704], ["N", 0.3431, 0.3963, 0.58], ["N", 0.7107, 0.9773, 0.7936], ["O", 0.9935, 0.8023, 0.9143], ["Al", 0.2322, 0.6699, 0.8294], ["O", 0.9559, 0.3427, 0.6526], ["O", 0.3779, 0.8622, 0.9734], ["N", 0.9995, 0.009, 0.5897], ["Al", 0.5215, 0.5203, 0.5101], ["N", 0.2239, 0.5993, 0.5432], ["N", 0.7455, 0.7773, 0.9143], ["Al", 0.3482, 0.9934, 0.7673], ["O", 0.7957, 0.495, 0.6198], ["N", 0.537, 0.75, 0.7904], ["Si", 0.8486, 0.0208, 0.8123], ["N", 0.0163, 0.7889, 0.5191], ["N", 0.8895, 0.9221, 0.8506], ["N", 0.8961, 0.0757, 0.769], ["Si", 0.1455, 0.1476, 0.9285], ["O", 0.7184, 0.7675, 0.833], ["N", 0.3191, 0.5889, 0.8638], ["Al", 0.536, 0.2171, 0.5112], ["O", 0.2073, 0.3743, 0.5067], ["Si", 0.8143, 0.6311, 0.7464], ["N", 0.5625, 0.7665, 0.6119], ["N", 0.3889, 0.4826, 0.4789], ["Al", 0.9059, 0.8832, 0.496], ["Al", 0.1868, 0.3369, 0.7195], ["Al", 0.4519, 0.5086, 0.8508], ["Al", 0.8646, 0.4381, 0.7941], ["Al", 0.3475, 0.3638, 0.9235], ["O", 0.0796, 0.1701, 0.9707], ["Al", 0.9256, 0.0458, 0.8877], ["Si", 0.3406, 0.6986, 0.5305], ["O", 0.2273, 0.9607, 0.8667], ["N", 0.742, 0.7539, 0.7428], ["N", 0.5357, 0.3744, 0.5296], ["Al", 0.733, 0.8732, 0.8716], ["N", 0.9945, 0.5995, 0.6624], ["N", 0.3483, 0.8201, 0.5596], ["N", 0.6116, 0.1429, 0.5546], ["Al", 0.9354, 0.1927, 0.7333], ["N", 0.2635, 0.2703, 0.6734], ["N", 0.3841, 0.2207, 0.4948], ["O", 0.8872, 0.6366, 0.8713], ["O", 0.1993, 0.0131, 0.7886], ["N", 0.4434, 0.1201, 0.8872], ["O", 0.1372, 0.1948, 0.6181], ["Al", 0.0352, 0.6506, 0.7932], ["N", 0.7368, 0.4912, 0.9297], ["Al", 0.1046, 0.2709, 0.4927], ["N", 0.7842, 0.5382, 0.707], ["Al", 0.7748, 0.0362, 0.6609], ["Al", 0.9031, 0.3441, 0.5158], ["N", 0.935, 0.5576, 0.5357], ["N", 0.4478, 0.9849, 0.8108], ["O", 0.7891, 0.3732, 0.5498], ["N", 0.427, 0.4644, 0.7986], ["O", 0.5493, 0.8283, 0.6948], ["Al", 0.1771, 0.8951, 0.8241], ["N", 0.2014, 0.3219, 0.7785], ["N", 0.1892, 0.6079, 0.7808], ["N", 0.3808, 0.3506, 0.7351], ["N", 0.2991, 0.5031, 0.9419], ["Al", 0.6808, 0.8246, 0.7854], ["Al", 0.7013, 0.8044, 0.6955], ["N", 0.9583, 0.8569, 0.6636], ["Al", 0.3196, 0.6651, 0.6716], ["N", 0.7278, 0.272, 0.9035], ["Si", 0.9053, 0.1195, 0.5071], ["Al", 0.0526, 0.4528, 0.6554], ["Al", 0.8633, 0.704, 0.5378], ["N", 0.2265, 0.7408, 0.9228], ["N", 0.1048, 0.4664, 0.715], ["O", 0.9053, 0.7743, 0.5836], ["N", 0.0016, 0.2145, 0.5319], ["Al", 0.1887, 0.1531, 0.7631], ["N", 0.5914, 0.8862, 0.5355], ["Al", 0.0595, 0.741, 0.6539], ["Al", 0.2642, 0.6982, 0.7446], ["O", 0.9264, 0.3994, 0.8913], ["Si", 0.0569, 0.6033, 0.7107], ["Al", 0.0659, 0.6351, 0.5182]]}, "structure_after_r2scan": {"lattice_angstrom": [[11.771, 0.0, 0.0], [0.0, 11.771, 0.0], [0.0, 0.0, 33.547]], "sites_fractional": [["Al", 0.0549, 0.059, 0.4389], ["In", 0.2955, 0.2513, 0.4339], ["Al", 0.0276, 0.4912, 0.4407], ["In", 0.2117, 0.7309, 0.437], ["Al", 0.4945, 0.0208, 0.4564], ["In", 0.7217, 0.2105, 0.4352], ["Al", 0.4823, 0.5515, 0.4404], ["In", 0.7304, 0.7109, 0.4409], ["As", 0.1371, 0.372, 0.3937], ["As", 0.4093, 0.1087, 0.3932], ["As", 0.1066, 0.8857, 0.3974], ["As", 0.3753, 0.6487, 0.3903], ["As", 0.6026, 0.3805, 0.4015], ["As", 0.8955, 0.1367, 0.3925], ["As", 0.6115, 0.8735, 0.4035], ["As", 0.8913, 0.6116, 0.3988], ["Al", 0.0062, 0.2583, 0.3497], ["In", 0.2525, 0.9983, 0.3518], ["Al", 0.996, 0.7496, 0.3528], ["In", 0.2565, 0.5054, 0.3492], ["Al", 0.5062, 0.2539, 0.3518], ["In", 0.7503, 0.996, 0.3547], ["Al", 0.5075, 0.7621, 0.3515], ["In", 0.7469, 0.4934, 0.3536], ["As", 0.1142, 0.125, 0.307], ["As", 0.3858, 0.375, 0.307], ["As", 0.1142, 0.625, 0.307], ["As", 0.3858, 0.875, 0.307], ["As", 0.6142, 0.125, 0.307], ["As", 0.8858, 0.375, 0.307], ["As", 0.6142, 0.625, 0.307], ["As", 0.8858, 0.875, 0.307], ["Al", 0.0, 0.0, 0.2632], ["In", 0.25, 0.25, 0.2632], ["Al", 0.0, 0.5, 0.2632], ["In", 0.25, 0.75, 0.2632], ["Al", 0.5, 0.0, 0.2632], ["In", 0.75, 0.25, 0.2632], ["Al", 0.5, 0.5, 0.2632], ["In", 0.75, 0.75, 0.2632], ["As", 0.1142, 0.375, 0.2193], ["As", 0.3858, 0.125, 0.2193], ["As", 0.1142, 0.875, 0.2193], ["As", 0.3858, 0.625, 0.2193], ["As", 0.6142, 0.375, 0.2193], ["As", 0.8858, 0.125, 0.2193], ["As", 0.6142, 0.875, 0.2193], ["As", 0.8858, 0.625, 0.2193], ["Al", 0.0, 0.25, 0.1754], ["In", 0.25, 0.0, 0.1754], ["Al", 0.0, 0.75, 0.1754], ["In", 0.25, 0.5, 0.1754], ["Al", 0.5, 0.25, 0.1754], ["In", 0.75, 0.0, 0.1754], ["Al", 0.5, 0.75, 0.1754], ["In", 0.75, 0.5, 0.1754], ["As", 0.1142, 0.125, 0.1316], ["As", 0.3858, 0.375, 0.1316], ["As", 0.1142, 0.625, 0.1316], ["As", 0.3858, 0.875, 0.1316], ["As", 0.6142, 0.125, 0.1316], ["As", 0.8858, 0.375, 0.1316], ["As", 0.6142, 0.625, 0.1316], ["As", 0.8858, 0.875, 0.1316], ["Al", 0.9958, 0.004, 0.0879], ["In", 0.2494, 0.2526, 0.0854], ["Al", 0.9994, 0.4981, 0.088], ["In", 0.2486, 0.7511, 0.0887], ["Al", 0.5001, 0.9998, 0.0881], ["In", 0.7445, 0.2539, 0.086], ["Al", 0.5025, 0.4938, 0.0851], ["In", 0.7452, 0.7501, 0.0875], ["As", 0.1041, 0.375, 0.0406], ["As", 0.3903, 0.121, 0.0432], ["As", 0.1091, 0.8754, 0.0458], ["As", 0.3811, 0.6239, 0.0417], ["As", 0.6029, 0.3598, 0.0358], ["As", 0.8818, 0.1273, 0.0436], ["As", 0.6155, 0.8804, 0.0417], ["As", 0.8692, 0.6081, 0.0463], ["Al", 0.9775, 0.2537, 0.994], ["In", 0.2475, 0.9965, 0.003], ["Al", 0.9722, 0.7522, 0.0104], ["In", 0.2291, 0.5117, 0.9987], ["Al", 0.5193, 0.195, 0.9884], ["In", 0.7501, 0.0102, 0.9957], ["Al", 0.4561, 0.7909, 0.0085], ["In", 0.7645, 0.4662, 0.9963], ["O", 0.1636, 0.0146, 0.6667], ["Si", 0.6611, 0.6616, 0.611], ["Al", 0.7387, 0.2367, 0.8504], ["Al", 0.586, 0.0459, 0.8242], ["Al", 0.8133, 0.5173, 0.5664], ["O", 0.7342, 0.9503, 0.7017], ["N", 0.466, 0.641, 0.5434], ["O", 0.0494, 0.6732, 0.9748], ["Si", 0.852, 0.0507, 0.5858], ["N", 0.7804, 0.7855, 0.4974], ["Al", 0.4704, 0.2422, 0.8537], ["N", 0.5678, 0.5399, 0.6169], ["N", 0.4238, 0.8841, 0.8872], ["Si", 0.2538, 0.6029, 0.9082], ["Si", 0.3365, 0.3389, 0.7868], ["Al", 0.6237, 0.9027, 0.5897], ["Al", 0.3451, 0.1537, 0.929], ["Al", 0.9445, 0.7779, 0.8618], ["O", 0.8732, 0.8446, 0.99], ["O", 0.823, 0.2287, 0.4897], ["O", 0.9931, 0.3781, 0.4751], ["Al", 0.4213, 0.4942, 0.7449], ["Al", 0.0277, 0.852, 0.5694], ["Al", 0.0874, 0.1355, 0.5705], ["O", 0.0457, 0.1068, 0.8966], ["N", 0.333, 0.8397, 0.6563], ["Al", 0.6126, 0.4249, 0.8965], ["N", 0.6129, 0.1115, 0.4742], ["O", 0.0912, 0.589, 0.9008], ["Al", 0.8464, 0.8256, 0.6289], ["Al", 0.2337, 0.3249, 0.6182], ["N", 0.7683, 0.5612, 0.7889], ["Si", 0.2494, 0.5279, 0.5895], ["N", 0.2311, 0.2514, 0.916], ["N", 0.7484, 0.7163, 0.6495], ["Al", 0.6319, 0.7306, 0.5196], ["N", 0.8279, 0.015, 0.932], ["Al", 0.6672, 0.2747, 0.7778], ["N", 0.7333, 0.3255, 0.6733], ["Al", 0.2718, 0.8011, 0.6068], ["N", 0.7642, 0.9541, 0.6126], ["Al", 0.1179, 0.4573, 0.7781], ["N", 0.9554, 0.6486, 0.7451], ["Al", 0.5217, 0.9967, 0.9086], ["Al", 0.6608, 0.421, 0.6364], ["Al", 0.737, 0.627, 0.8973], ["Al", 0.354, 0.0135, 0.8589], ["Al", 0.5603, 0.1363, 0.6087], ["Al", 0.4369, 0.8294, 0.8299], ["O", 0.765, 0.34, 0.8159], ["O", 0.2905, 0.7998, 0.8168], ["O", 0.4822, 0.2227, 0.6804], ["Si", 0.8539, 0.2493, 0.6505], ["Al", 0.2389, 0.5227, 0.4923], ["N", 0.3862, 0.6335, 0.7203], ["O", 0.8432, 0.1268, 0.8479], ["O", 0.6316, 0.3772, 0.7405], ["N", 0.1186, 0.5927, 0.4674], ["Al", 0.8504, 0.8555, 0.9393], ["Al", 0.4615, 0.6486, 0.5979], ["Al", 0.7078, 0.2613, 0.5726], ["N", 0.8719, 0.1386, 0.6824], ["N", 0.0724, 0.7611, 0.8297], ["N", 0.5921, 0.3035, 0.6092], ["N", 0.605, 0.5575, 0.8633], ["Al", 0.4638, 0.7685, 0.7376], ["N", 0.594, 0.0826, 0.9578], ["N", 0.82, 0.0312, 0.5359], ["N", 0.3242, 0.8576, 0.7393], ["Al", 0.2784, 0.9441, 0.6942], ["N", 0.1519, 0.4572, 0.6165], ["Si", 0.8212, 0.3693, 0.9234], ["Al", 0.5, 0.4043, 0.5836], ["Al", 0.6537, 0.6269, 0.8174], ["N", 0.4032, 0.9921, 0.5018], ["Al", 0.625, 0.2158, 0.691], ["Si", 0.0826, 0.7089, 0.93], ["Al", 0.6644, 0.033, 0.5203], ["Si", 0.7602, 0.3991, 0.7182], ["O", 0.2129, 0.0985, 0.5483], ["O", 0.6387, 0.107, 0.6541], ["N", 0.6024, 0.2028, 0.8234], ["N", 0.8617, 0.3361, 0.7467], ["O", 0.3683, 0.2343, 0.8154], ["O", 0.4188, 0.2624, 0.9581], ["Al", 0.14, 0.1653, 0.6684], ["Al", 0.704, 0.109, 0.9183], ["Al", 0.2863, 0.1011, 0.504], ["N", 0.1221, 0.8183, 0.6114], ["Al", 0.3046, 0.8749, 0.9248], ["N", 0.7167, 0.6495, 0.5626], ["Al", 0.055, 0.9485, 0.6379], ["Al", 0.8345, 0.5872, 0.6608], ["Al", 0.9788, 0.517, 0.8689], ["N", 0.5949, 0.6207, 0.4744], ["O", 0.6649, 0.1603, 0.7389], ["Al", 0.4802, 0.8699, 0.6457], ["Si", 0.3654, 0.229, 0.7035], ["N", 0.3156, 0.6377, 0.6185], ["O", 0.3197, 0.7336, 0.485], ["N", 0.492, 0.9889, 0.6025], ["Si", 0.4429, 0.9287, 0.5457], ["N", 0.9505, 0.0194, 0.4752], ["Al", 0.3631, 0.3624, 0.518], ["N", 0.1608, 0.6984, 0.6971], ["N", 0.4621, 0.3787, 0.8844], ["N", 0.6453, 0.0067, 0.8758], ["N", 0.1652, 0.1492, 0.4645], ["N", 0.0861, 0.1998, 0.7194], ["N", 0.2468, 0.0311, 0.9412], ["N", 0.8222, 0.1876, 0.6037], ["N", 0.3175, 0.1019, 0.7278], ["Al", 0.7538, 0.0373, 0.7445], ["N", 0.0014, 0.4957, 0.8139], ["N", 0.8706, 0.3378, 0.9694], ["N", 0.3399, 0.4039, 0.5803], ["N", 0.7041, 0.9765, 0.7938], ["O", 0.9875, 0.802, 0.9142], ["Al", 0.2233, 0.6704, 0.8284], ["O", 0.9555, 0.3413, 0.651], ["O", 0.3738, 0.8623, 0.975], ["N", 0.9968, 0.0112, 0.5895], ["Al", 0.5176, 0.5255, 0.511], ["N", 0.2224, 0.6055, 0.5434], ["N", 0.7427, 0.776, 0.9137], ["Al", 0.3412, 0.992, 0.7689], ["O", 0.7906, 0.4982, 0.6196], ["N", 0.5278, 0.7515, 0.7904], ["Si", 0.8423, 0.0208, 0.8124], ["N", 0.0124, 0.7934, 0.5193], ["N", 0.8831, 0.9222, 0.8504], ["N", 0.89, 0.0763, 0.769], ["Si", 0.1396, 0.1461, 0.9286], ["O", 0.7112, 0.766, 0.8329], ["N", 0.3127, 0.5927, 0.8632], ["Al", 0.5345, 0.2203, 0.511], ["O", 0.2057, 0.3772, 0.507], ["Si", 0.8062, 0.6287, 0.7465], ["N", 0.5595, 0.7695, 0.6122], ["N", 0.3861, 0.4875, 0.4793], ["Al", 0.9009, 0.8883, 0.4971], ["Al", 0.1813, 0.3358, 0.7188], ["Al", 0.4425, 0.5082, 0.8502], ["Al", 0.8606, 0.4342, 0.7929], ["Al", 0.3396, 0.3632, 0.9231], ["O", 0.0761, 0.1663, 0.9716], ["Al", 0.9185, 0.0449, 0.8878], ["Si", 0.3381, 0.7065, 0.531], ["O", 0.2147, 0.9689, 0.8639], ["N", 0.7352, 0.7527, 0.7433], ["N", 0.5315, 0.3784, 0.5299], ["Al", 0.7269, 0.8723, 0.8715], ["N", 0.9877, 0.6009, 0.6624], ["N", 0.3453, 0.8277, 0.5603], ["N", 0.6108, 0.1469, 0.5541], ["Al", 0.9311, 0.1936, 0.7324], ["N", 0.2578, 0.2718, 0.6712], ["N", 0.3829, 0.2248, 0.4943], ["O", 0.8814, 0.635, 0.871], ["O", 0.1903, 0.0132, 0.7864], ["N", 0.4355, 0.1192, 0.8871], ["O", 0.1311, 0.2053, 0.6151], ["Al", 0.0261, 0.6491, 0.793], ["N", 0.7288, 0.4902, 0.9294], ["Al", 0.1036, 0.2736, 0.4925], ["N", 0.7746, 0.5376, 0.7066], ["Al", 0.7695, 0.0373, 0.6611], ["Al", 0.9004, 0.3422, 0.5155], ["N", 0.9331, 0.5643, 0.5363], ["N", 0.44, 0.9847, 0.8118], ["O", 0.788, 0.3759, 0.5493], ["N", 0.4109, 0.4624, 0.7981], ["O", 0.5432, 0.8281, 0.6947], ["Al", 0.1666, 0.8957, 0.8234], ["N", 0.1897, 0.3167, 0.778], ["N", 0.1805, 0.609, 0.7797], ["N", 0.3658, 0.3469, 0.7348], ["N", 0.2925, 0.5033, 0.9413], ["Al", 0.6721, 0.8235, 0.7857], ["Al", 0.6951, 0.8037, 0.6959], ["N", 0.9545, 0.8606, 0.6639], ["Al", 0.3072, 0.6798, 0.6723], ["N", 0.7186, 0.2725, 0.903], ["Si", 0.9032, 0.1203, 0.5063], ["Al", 0.0472, 0.4555, 0.655], ["Al", 0.8602, 0.7081, 0.5382], ["N", 0.2205, 0.7407, 0.9234], ["N", 0.0993, 0.4648, 0.7145], ["O", 0.8992, 0.7802, 0.5836], ["N", 0.9993, 0.2147, 0.5309], ["Al", 0.176, 0.1489, 0.7608], ["N", 0.5896, 0.8892, 0.5357], ["Al", 0.0556, 0.744, 0.6557], ["Al", 0.2502, 0.7088, 0.744], ["O", 0.9169, 0.3993, 0.8902], ["Si", 0.0509, 0.6014, 0.7107], ["Al", 0.0631, 0.6407, 0.5184]]}, "definitions": "The barrier for holes is the channel's valence edge less the insulator's, and that for electrons is the insulator's conduction edge less the channel's. By our own rule, the glass's valence edge passes over one filled level for every 20 anions, which in oxides usually puts it 0.2 to 0.7 eV under the highest, and with nitrogen can put it further. Its conduction edge passes over up to as many empty levels that are spread over fewer than ten atoms.", "run_times": ["r²SCAN and HSE06 on the channel's crystal in our DFT code (8 atoms): 322 s on 16 vCPUs (Intel Xeon).", "melt, quench and vibrations of the glass with PET-MAD, 6 runs (131 atoms): 1,709 to 1,812 s each on 4 vCPUs (Intel Xeon).", "r²SCAN relaxation of the glass in our DFT code, 6 runs (131 atoms): 104 to 210 s each on 16 vCPUs (AMD EPYC, Intel Xeon).", "levels of the glass in our DFT code, once with HSE06 and twice with dielectric-dependent PBE0, 6 runs (131 atoms): 132 to 283 s each on 16 vCPUs (AMD EPYC).", "melt and quench of the insulator on the channel with PET-MAD, 10 runs (285 atoms): 717 to 1,866 s each on 16 vCPUs (AMD EPYC, Intel Xeon).", "r²SCAN relaxation of the stack in our DFT code, 10 runs (285 atoms): 189 to 485 s each on 16 vCPUs (AMD EPYC, Intel Xeon)."]}